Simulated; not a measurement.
{"formula": "C6H20I4N2O2Pb", "space_group": "P2_1/c", "property": "orbital make-up of the electronic states", "method": {"name": "r²SCAN+rVV10, with Löwdin's projections of the states", "program": "our DFT code", "known_error": "In our tests on 61 crystals, our DFT code and VASP agreed within 0.05 eV on a centre and 1 point on a share nine times in ten, but another choice of orbitals often changes a share by 10 to 60% of itself, and typically moves a centre by 0.1 eV, or by 0.3 for an early metal's d and 0.7 for a metal's p."}, "notes": ["Our DFT code projects the states on free atoms' orbitals, made orthogonal by Löwdin's method, and our own script averages over energy, so counts and shares are approximate.", "A shell's centre is the mean energy of the middle 80% of its filled states, over all its element's atoms, and its marks are the means around their 10% and 90% points. Its count includes its share of the bonds, so a formally empty shell has one too.", "Energies are from the valence-band top, and states are counted down to −12 eV, or −17 for Pb 6s. A shell may have gaps between its marks, so its centre is a mean and needn't be a level. Weight in a distant band can pull a mark far out, and the centre too.", "The shares of the highest filled and the lowest empty state are means over any states that are degenerate with them. Those within 0.3 eV can differ, since a flatter band nearby can outweigh that state.", "The rest of the states lies in shells that aren't named, such as most elements' outer s, or in no orbital, as between the atoms.", "These states are calculated without spin–orbit coupling, which would split I 5p and Pb 6p.", "The remaining notes are on the crystal's structure and ground state.", "The gap in r²SCAN+rVV10 is typically 20 to 30% too narrow, by our tests.", "With spin–orbit coupling a gap in r²SCAN+rVV10 is usually too narrow, so it needn't be nearer the real one than the gap without."], "caution": "Some of these results are doubtful; see the notes after them.", "structure": {"cell": {"a": 10.587, "b": 9.159, "c": 9.081, "beta": 94.34}, "sites": [["N", "4e", 0.2559, 0.0645, 0.6044], ["H", "4e", 0.2009, -0.0063, 0.6597], ["H", "4e", 0.1953, 0.5099, 0.8918], ["H", "4e", 0.2096, 0.1627, 0.5924], ["H", "4e", 0.2918, 0.7216, 0.0221], ["H", "4e", 0.3406, 0.0843, 0.6672], ["H", "4e", 0.3203, 0.7059, 0.7533], ["H", "4e", 0.3405, 0.0862, 0.4055], ["H", "4e", 0.436, 0.6268, 0.0608], ["H", "4e", 0.4404, 0.6936, 0.3553], ["H", "4e", 0.46, 0.5564, 0.6939], ["Pb", "2a", 0, 0, 0], ["C", "4e", 0.2848, 0.0038, 0.4581], ["C", "4e", 0.3549, 0.6396, 0.9796], ["C", "4e", 0.4, 0.6976, 0.8365], ["O", "4e", 0.4959, 0.6064, 0.7819], ["I", "4e", 0.0274, 0.7157, 0.2183], ["I", "4e", 0.2952, 0.0649, 0.0134]], "relaxed_in": "r²SCAN+rVV10", "starting_structure": "a measured one from the Crystallography Open Database"}, "values": {"filled_shells": {"N 2p": {"electrons_per_atom": 3.7, "centre_eV": -8.4, "lower_mark_eV": -9.8, "upper_mark_eV": -5.2}, "H 1s": {"electrons_per_atom": 0.6, "centre_eV": -6.21, "lower_mark_eV": -10.0, "upper_mark_eV": -3.0}, "Pb 6s": {"electrons_per_atom": 2.0, "centre_eV": -7.08, "lower_mark_eV": -9.0, "upper_mark_eV": -2.1}, "Pb 6p": {"electrons_per_atom": 1.6, "centre_eV": -3.26, "lower_mark_eV": -11.4, "upper_mark_eV": -1.6}, "C 2p": {"electrons_per_atom": 2.9, "centre_eV": -5.58, "lower_mark_eV": -8.9, "upper_mark_eV": -3.0}, "O 2p": {"electrons_per_atom": 4.7, "centre_eV": -4.47, "lower_mark_eV": -8.7, "upper_mark_eV": -1.7}, "I 5p": {"electrons_per_atom": 5.5, "centre_eV": -1.23, "lower_mark_eV": -2.5, "upper_mark_eV": -0.6}}, "shares_within_0.3_eV_of_the_valence_band_top_percent": {"I 5p": 80, "Pb 6s": 15, "Pb 6p": 2, "O 2p": 1, "C 2p": 1, "H 1s": 1, "the rest": 1}, "shares_within_0.3_eV_of_the_conduction_band_bottom_percent": {"Pb 6p": 79, "I 5p": 8, "H 1s": 1, "the rest": 11}, "shares_of_the_highest_filled_state_percent": {"I 5p": 78, "Pb 6s": 19, "O 2p": 1, "C 2p": 1, "H 1s": 1, "the rest": 1}, "shares_of_the_lowest_empty_state_percent": {"Pb 6p": 82, "I 5p": 5, "H 1s": 1, "the rest": 11}}, "ground_state": {"method": "r²SCAN+rVV10", "program": "our DFT code", "energy_above_hull_meV_per_atom": 76, "magnetic_order": "none"}, "notes_on_the_results": {"notes": ["What a shell has below the lowest energy that is counted, as in the 2s bands of N, O and F, is left out, so its count can be short. That limit may run through a band here, so the marks and centres of Pb 6p may depend on it.", "The remaining notes are on the crystal's structure and ground state.", "The ground state's band edges weren't searched for again with spin–orbit coupling, so its gap with that may be too wide."]}, "run_times": {"this_property": ["Our DFT code, r²SCAN+rVV10 single point with density of states (70 atoms, 3×3×3 k-mesh, 6×6×6 k-mesh for the density of states): 2.9 min on 16 vCPUs (AMD EPYC)."]}}